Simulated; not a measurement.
{"formula": "Sr2YCu3O6", "space_group": "P4/mmm", "property": "altermagnetism and spin splitting", "method": {"name": "r²SCAN+U (U = 3 eV on Cu)", "program": "dft", "known_error": "Its classing of a given order agreed with a second analysis for all 137 antiferromagnets in our tests, so it is as sure as the calculated order and structure."}, "notes": ["The remaining notes are on the crystal's structure and ground state.", "In our tests on ten oxides and oxychlorides of divalent Cu, the gap in r²SCAN with a U missed measured ones by 0.4 eV on average, and was from 1.0 too narrow to 0.4 too wide.", "r²SCAN+U can choose the wrong magnetic order, or give one to a crystal that really has none."], "structure": {"cell": {"a": 3.792, "c": 11.526}, "sites": [["Sr", "2g", 0, 0, 0.3007], ["Y", "1a", 0, 0, 0], ["Cu", "1d", 0.5, 0.5, 0.5], ["Cu", "2h", 0.5, 0.5, 0.1453], ["O", "2h", 0.5, 0.5, 0.3431], ["O", "4i", 0, 0.5, 0.1258]], "relaxed_in": "r²SCAN+U (U = 3 eV on Cu)", "starting_structure": "a calculated one from the Alexandria database"}, "values": {"is_altermagnet": false, "largest_spin_moment_within_a_sphere_μB": 0.59}, "ground_state": {"method": "r²SCAN+U", "program": "dft", "energy_above_hull_meV_per_atom": 33, "magnetic_order": "antiferromagnetic"}, "notes_on_the_results": {"notes": ["In the calculated order, spins are opposed in all of the Cu2–Cu2 pairs at 3.35 Å and in all at 3.79 Å. An element's sites are numbered as they come in the structure. The real crystal's pattern can be another.", "It isn't an altermagnet, since a translation takes one spin's atoms to the other's, which makes the two spins' bands the same at every k-point. None of the orders that were searched is one."]}}